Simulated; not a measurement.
{"formula": "CuBC4N4", "space_group": "P-43m", "property": "spin–orbit splittings at the band edges", "method": {"name": "r²SCAN with spin–orbit coupling", "program": "dft", "known_error": "In our tests on 11 semiconductors with no atom heavier than tellurium, r²SCAN's split-off energies were typically 5% under the measured ones (in Carrier and Wei, arXiv:cond-mat/0403409), while its gaps are usually too narrow, and its spin splittings have had only one test against measurement (Sakano et al., arXiv:1205.3005)."}, "notes": ["The bands, and so the gap, were made self-consistent with spin–orbit coupling, with no atom moved.", "Coordinates of k are in the reciprocal axes of the conventional cell.", "The remaining notes are on the crystal's structure and ground state.", "The gap in r²SCAN is typically 20 to 30% too narrow, by our tests."], "values": {"r²SCAN_gap_without_the_coupling_eV": 3.46, "r²SCAN_gap_with_the_coupling_eV": 3.39, "valence_top_at": "M", "conduction_bottom_at": "near k = (0.17, 0.17, 0.17)", "valence_spin_splitting_meV": 0, "valence_spin_splitting_coefficient_α_eV_Å": "under 0.05", "conduction_spin_splitting_meV": 0}, "structure": {"cell": {"a": 5.385}, "sites": [["Cu", "1a", 0, 0, 0], ["B", "1b", 0.5, 0.5, 0.5], ["C", "4e", 0.3303, 0.3303, 0.3303], ["N", "4e", 0.2067, 0.2067, 0.2067]], "relaxed_in": "r²SCAN", "starting_structure": "a measured one from the Crystallography Open Database"}, "ground_state": {"method": "r²SCAN", "program": "dft", "energy_above_hull_meV_per_atom": 492, "magnetic_order": "none"}, "notes_on_the_results": {"notes": ["Without the coupling, the valence edge at M has three levels within 208 meV. With it, the second pair of levels there lies 92 meV lower than the first, and the third 263 meV lower. The closest fit to one threefold level has a split-off energy of 115 meV, with the reverse of the coupling's sign in p orbitals. That doesn't count as a value, since unrelated levels can fit an energy so far under their spread by chance.", "Without the coupling, the conduction edge isn't a threefold level that lies clear of the other bands, so it gets no split-off energy.", "Spins at the valence edge: the band's two branches lie within 1 meV of each other. Near M they have no splitting that is linear in k, or one with a coefficient under 0.05 eV Å.", "Spins at the conduction edge: the band's two branches lie within 1 meV of each other. The edge is a valley away from the k-points at which time reversal makes them meet, so it has no linear coefficient."]}, "run_times": {"this_property": ["r²SCAN+SOC single point with band energies (10 atoms, 54 k-points, with a search for the band edges over many further k-points): 12 s on 16 vCPUs (AMD EPYC)."]}}